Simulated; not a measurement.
{"formula": "Cu2InAlS4", "space_group": "I-42m", "property": "point defect", "of": {"defect": "S vacancy"}, "method": {"name": "r²SCAN supercell at one k-point, searched from several starting structures in PBEsol, corrected for its size, and set against HSE06's band edges", "program": "VASP 6.6.1, with our DFT code for the band edges and the permittivity, and pydefect 0.10.1 for the correction", "known_error": "Seven anion vacancies' levels were 0.6 eV from measured ones on average; formation energies were 0.5 eV off for Schottky and Frenkel pairs, nearly all in halides, and a like calculation of neutral oxygen vacancies was 0.8 eV off."}, "notes": ["Charges from +2 to 0 were calculated, in a supercell of 48 atoms whose images lie 10.1 Å apart. There, at one mean-value k-point, away from Γ, VASP relaxed six defect structures with PBEsol, and then, with r²SCAN, the best at each charge that the defect held. A relaxation stops, often at its first step in the second functional, once it is predicted to gain under 4 meV more in the first or 8 meV in the second, and that gain is counted. One that runs out of steps may have up to 50 meV left. The size correction (after Kumagai and Oba) uses a static permittivity of 8.7 to 9.8 by axis.", "The remaining notes are on the crystal's structure and ground state.", "r²SCAN puts Cu's and Ag's filled d levels too high, so such a compound's gap is typically 0.6 to 1.1 eV too narrow, and can close."], "caution": "Some of these results are doubtful; see the notes after them.", "structure": {"cell": {"a": 5.416, "c": 10.739}, "sites": [["Cu", "4d", 0, 0.5, 0.25], ["In", "2a", 0, 0, 0], ["Al", "2b", 0, 0, 0.5], ["S", "8i", 0.2325, 0.2325, 0.3689]], "relaxed_in": "r²SCAN", "starting_structure": "a calculated one from the Alexandria database"}, "values": {"host_band_gap_eV": 1.76, "stable_charges": [0], "further_charges_may_be_stable": true, "transition_levels": [], "formation_energy_with_fermi_level_at_valence_band_top_eV": {"0": 1.73}, "formation_energy_with_fermi_level_in_mid_gap_eV": 1.73, "growth_for_these_energies": {"favours_the_defect": "most", "chemical_potentials_from_elements_at_0_K_eV": {"S": -1.16}, "in_equilibrium_with": ["elemental Cu", "solid CuAlS₂ from the Materials Project", "solid InS from the Materials Project"]}, "opposite_growth": {"chemical_potentials_from_elements_at_0_K_eV": {"S": -0.05}, "in_equilibrium_with": ["solid CuAlS₂ from the Materials Project", "solid Cu₂InS₃ from Alexandria", "solid CuIn₅S₈ from the Materials Project"], "adds_to_formation_energy_eV": 1.11}}, "ground_state": {"method": "r²SCAN", "program": "our DFT code", "energy_above_hull_meV_per_atom": 4, "magnetic_order": "none"}, "notes_on_the_results": {"notes": ["Aligned by the mean electrostatic potential, HSE06's valence-band top lies 0.76 eV below r²SCAN's, and its conduction-band bottom 0.09 eV above r²SCAN's, whose gap is 0.91 eV with the supercell's settings. Unless it is said below, a deep level stays put while those edges move, so its depth changes by that edge's shift.", "The defect is neutral at every Fermi level, with no level in the gap.", "At a charge of 0, its nearest Al (at first 2.27 Å away) moves about 0.1 Å inwards, its 2 nearest Cu (at first 2.31 Å away) move about 0.55 Å outwards, and its nearest In (at first 2.49 Å away) moves about 0.7 Å inwards.", "These energies put the crystal 4 meV per atom above its competing phases of other formulas, which is within the functional's error, so it is taken as level with them, which narrows the chemical potentials' range or fixes them.", "No run was made at a negative charge, since the search stops where PBEsol shows no level of the defect's own for more electrons, so such a state isn't ruled out."]}, "run_times": {"this_property": ["Our DFT code, r²SCAN single point (8 atoms, 75 k-points): 8 s on 4 vCPUs (AMD EPYC).", "Our DFT code, HSE06 single point with band energies (8 atoms, 5×5×5 k-mesh, bands at 1 k-point): 44 s on 16 vCPUs (AMD EPYC).", "Our DFT code, r²SCAN single point with band energies (8 atoms, 147 k-points, bands at 4 k-points): 9 s on 4 vCPUs (AMD EPYC).", "Our DFT code, r²SCAN DFPT Γ-point phonons, permittivity and Born charges with their ground state (8 atoms, 147 k-points, 9×9×9 k-mesh for the density and further k-points of its own for the field's response): 49 s on 16 vCPUs (AMD EPYC).", "pydefect, finite-size charge corrections, 3 runs: 2 s each on 4 vCPUs (AMD EPYC), summing to 6 s.", "Its runs, timed or not, include those on the perfect crystal, and any on an element, but not those behind its hull of competing phases."]}}